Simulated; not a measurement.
{"material": "amorphous Si₀.₇Al₀.₃O₁.₈₅ on monolayer MoTe₂", "family": "amorphous insulators on monolayer channels", "design": {"channel": "MoTe2", "host": "Si", "guest": "Al", "share": 0.3, "nitrogen": 0}, "what": "one periodic stack of amorphous Si₀.₇Al₀.₃O₁.₈₅ and monolayer MoTe₂, with two interfaces", "formula": "Al16Mo12H8O104Si38Te24", "method": "A stack is periodic, with one perfect trigonal prismatic sheet of 12 formula units between the two faces of a film of the insulator. The film was melted and quenched alone by the learned potential PET-MAD, with every mass set to 25 u, and four hydrogens on each face, which extra anions balance (two H₂O in an oxide). Restraints kept it within 21 Å, the anions apart, and each hydrogen on an anion near its face. That potential, with D3's dispersion, laid the sheet on the film and set the stack's height. Then r²SCAN+rVV10 relaxed its atoms for up to about eight steps at Γ, and r²SCAN at one other k-point lined up the sheet and the film's middle by the potentials at their atoms. The insulator's edges are medians over 6 cells of the glass alone, which PET-MAD quenched and r²SCAN relaxed. They are from PBE0 with 1/ε∞ of exact exchange, in one snapshot of PET-MAD's zero-point and 300 K vibrations. The sheet is cut from the 2H crystal, as r²SCAN+rVV10 relaxes that. Its edges are the free sheet's in HSE06, each moved as spin–orbit coupling moves r²SCAN's. The code is our DFT code, but for the crystal, the spin–orbit shifts and the glass's ε∞, which are VASP's.", "check_against_measurements": {"summary": "This method failed its check, against 20 barriers for holes by photoemission on MoS₂ and WS₂ of one or more layers. A change of insulator was 1.31 eV off (root mean square), where 0.5 was allowed and predicting no change gives 1.28. The values were 1.0 eV off, and the worst, one each of TiO₂ and ZnO, 2.5 eV. Three changes of channel on silica were 0.95 eV off, against 0.57. Six conduction edges by internal photoemission were from 0.4 eV too low to 1.4 eV too high. These figures are from before hydrogen was tethered to the anions in the melt. The channel's gap, which the barrier for electrons subtracts, is unchecked, as are the density, the permittivity and the bonds.", "properties": {}}, "caveats": ["The barriers rest on the dipoles of the film's faces, which the potential and the assumed amount of hydrogen set, and the standard errors leave that out. The potential feels no long-range field, and nothing keeps a film unpolarised. So a stack's barriers are for the film's middle, between faces whose own can differ by 2 eV. An insulator that is grown on a sheet may meet it quite differently, and its screening of the sheet's gap isn't included.", "A stack has a gap if r²SCAN gives it over 0.3 eV at its one k-point. The others are averaged in, and the mean is unsound if they are the majority.", "By our own rule, a cell is partly crystallised if its cations' strongest Bragg peak is over half a perfect crystal's. Glassy ones have 0.15 to 0.4 of it, and some lie between.", "The hybrid's gaps of these glasses can miss those of real films by about 2 eV either way. Silica's is 9.9 eV against a measured 8.9 (Afanas'ev and Stesmans, 2000).", "The quick quench leaves defects in some films, such as molecules of water, or silicon with under four anions."], "against_photoemission": "This very pair wasn't compared. In the check's SiO₂ on multilayer MoTe₂, the insulator's conduction edge over the channel's valence edge is 0.28 eV below one group's measured value. This design may miss by another amount.", "this_stack": {"electron_barrier_ev": 2.256, "hole_barrier_ev": 5.305, "r2scan_gap_at_one_k_point_ev": 1.526}, "mean_of_all_stacks": {"electron_barrier_ev": 2.535, "hole_barrier_ev": 5.03, "percent_with_a_gap": 100.0}, "partly_crystallised": false, "strongest_bragg_peak_of_the_cations": 0.204, "closest_pair_across_without_hydrogen": {"atoms": "Te–O", "angstrom": 3.26}, "hydrogens_on_no_anion": 0, "oxygens_with_two_or_more_hydrogens": 0, "silicons_with_under_four_anions": 0, "quench_ps": 13.8, "structure_from_learned_potential": {"lattice_angstrom": [[12.271, 0.0, 0.0], [-6.135, 10.627, 0.0], [0.0, 0.0, 27.524]], "sites_fractional": [["Mo", 0.1763, 0.6879, 0.0644], ["Te", 0.8417, 0.3576, 0.9999], ["Te", 0.8444, 0.3547, 0.1296], ["Mo", 0.344, 0.0218, 0.0639], ["Te", 0.0094, 0.687, 0.9993], ["Te", 0.0106, 0.6901, 0.1301], ["Mo", 0.1791, 0.1891, 0.0619], ["Te", 0.843, 0.854, 0.9985], ["Te", 0.8443, 0.8573, 0.1292], ["Mo", 0.343, 0.5216, 0.0638], ["Te", 0.0105, 0.1899, 0.9971], ["Te", 0.014, 0.1908, 0.1253], ["Mo", 0.5107, 0.8552, 0.0643], ["Te", 0.1773, 0.5231, 0.998], ["Te", 0.1762, 0.5208, 0.1291], ["Mo", 0.5102, 0.3549, 0.0644], ["Te", 0.1773, 0.02, 0.998], ["Te", 0.1773, 0.0233, 0.1285], ["Mo", 0.6768, 0.6891, 0.0645], ["Te", 0.3455, 0.3568, 0.9981], ["Te", 0.3426, 0.354, 0.1287], ["Mo", 0.844, 0.0222, 0.0626], ["Te", 0.5102, 0.6884, 0.999], ["Te", 0.5096, 0.6879, 0.1295], ["Mo", 0.6766, 0.1887, 0.0645], ["Te", 0.3432, 0.8536, 0.999], ["Te", 0.3438, 0.8553, 0.1293], ["Mo", 0.8432, 0.5229, 0.0655], ["Te", 0.5103, 0.1883, 0.9988], ["Te", 0.51, 0.1881, 0.1296], ["Mo", 0.0101, 0.8553, 0.0639], ["Te", 0.6772, 0.522, 0.9996], ["Te", 0.6755, 0.5221, 0.1302], ["Mo", 0.0107, 0.3573, 0.0627], ["Te", 0.6763, 0.0225, 0.9986], ["Te", 0.679, 0.0219, 0.1292], ["O", 0.1194, 0.7997, 0.7293], ["Si", 0.9954, 0.3334, 0.409], ["O", 0.8644, 0.026, 0.6479], ["O", 0.2708, 0.2992, 0.588], ["O", 0.7423, 0.8906, 0.2529], ["O", 0.2796, 0.0854, 0.4445], ["Si", 0.403, 0.7282, 0.6882], ["O", 0.5601, 0.868, 0.5239], ["O", 0.3979, 0.3106, 0.4168], ["Si", 0.2396, 0.4959, 0.8548], ["Al", 0.0974, 0.3141, 0.6824], ["O", 0.0255, 0.5886, 0.6547], ["Al", 0.303, 0.2967, 0.6998], ["O", 0.5817, 0.5508, 0.633], ["Al", 0.5603, 0.3285, 0.4118], ["O", 0.0925, 0.3718, 0.3642], ["Si", 0.5121, 0.251, 0.6611], ["O", 0.1393, 0.1981, 0.6682], ["Si", 0.7509, 0.7764, 0.2774], ["O", 0.0176, 0.187, 0.5761], ["O", 0.8539, 0.7685, 0.4263], ["O", 0.7172, 0.7995, 0.4935], ["O", 0.2101, 0.6102, 0.8453], ["O", 0.1532, 0.6888, 0.4762], ["O", 0.3348, 0.5289, 0.9011], ["Si", 0.0907, 0.5954, 0.813], ["Si", 0.1626, 0.0993, 0.7888], ["Al", 0.1832, 0.8518, 0.3105], ["O", 0.4766, 0.6942, 0.6493], ["O", 0.3383, 0.8425, 0.5353], ["O", 0.6445, 0.2742, 0.2719], ["Si", 0.9617, 0.3356, 0.8512], ["Al", 0.1987, 0.0447, 0.3897], ["Al", 0.1422, 0.5606, 0.6235], ["O", 0.9022, 0.2212, 0.813], ["O", 0.3999, 0.2089, 0.2675], ["O", 0.6173, 0.5066, 0.541], ["Si", 0.2445, 0.6982, 0.5209], ["O", 0.049, 0.0291, 0.3961], ["O", 0.8504, 0.257, 0.3885], ["O", 0.9356, 0.7336, 0.6153], ["O", 0.1104, 0.5769, 0.7564], ["O", 0.1941, 0.9781, 0.2759], ["O", 0.4199, 0.293, 0.5092], ["O", 0.1979, 0.4132, 0.5326], ["O", 0.6065, 0.6648, 0.2854], ["O", 0.4062, 0.6668, 0.7387], ["O", 0.8567, 0.6205, 0.698], ["Si", 0.3152, 0.2223, 0.4644], ["Al", 0.1267, 0.6713, 0.7079], ["Al", 0.3544, 0.5106, 0.7513], ["O", 0.1204, 0.399, 0.6247], ["O", 0.06, 0.1436, 0.79], ["O", 0.4706, 0.0808, 0.3242], ["Si", 0.9616, 0.5987, 0.3403], ["O", 0.3037, 0.4692, 0.8093], ["O", 0.1649, 0.6199, 0.567], ["Si", 0.5616, 0.0778, 0.4501], ["O", 0.9983, 0.9661, 0.7116], ["O", 0.3147, 0.8126, 0.3249], ["O", 0.6986, 0.0844, 0.4509], ["Si", 0.4502, 0.9734, 0.6466], ["O", 0.1214, 0.9541, 0.7996], ["O", 0.5291, 0.3175, 0.3462], ["O", 0.3322, 0.0946, 0.5738], ["O", 0.3256, 0.6373, 0.4988], ["O", 0.2493, 0.6612, 0.6712], ["Si", 0.1227, 0.0626, 0.686], ["O", 0.1686, 0.0046, 0.6456], ["O", 0.2604, 0.1685, 0.3408], ["O", 0.6111, 0.619, 0.3758], ["Si", 0.8987, 0.6066, 0.6443], ["O", 0.448, 0.3452, 0.8834], ["Si", 0.4872, 0.9396, 0.5413], ["O", 0.8245, 0.5833, 0.3481], ["O", 0.4436, 0.69, 0.3407], ["O", 0.9045, 0.7512, 0.776], ["Si", 0.0808, 0.436, 0.3135], ["O", 0.3761, 0.2438, 0.6591], ["Si", 0.8568, 0.8247, 0.4793], ["O", 0.9474, 0.975, 0.4836], ["O", 0.8264, 0.8192, 0.3319], ["O", 0.5461, 0.3114, 0.6049], ["Si", 0.798, 0.6842, 0.7339], ["O", 0.1295, 0.8742, 0.5645], ["O", 0.2463, 0.6431, 0.3956], ["O", 0.2818, 0.1906, 0.8228], ["O", 0.4354, 0.4189, 0.7358], ["Si", 0.9097, 0.0407, 0.5926], ["O", 0.0772, 0.7205, 0.8201], ["O", 0.9341, 0.1213, 0.2267], ["O", 0.4567, 0.1387, 0.8535], ["O", 0.5944, 0.3477, 0.7039], ["O", 0.0422, 0.4563, 0.4417], ["Si", 0.3436, 0.5271, 0.5219], ["Si", 0.0401, 0.1862, 0.2699], ["O", 0.1869, 0.2235, 0.4712], ["Si", 0.2498, 0.127, 0.281], ["O", 0.8291, 0.0266, 0.7508], ["O", 0.3032, 0.9074, 0.6317], ["Al", 0.0407, 0.1058, 0.4522], ["Si", 0.5664, 0.4184, 0.7488], ["O", 0.0435, 0.7153, 0.3032], ["O", 0.0304, 0.6339, 0.3931], ["Si", 0.8114, 0.121, 0.4149], ["O", 0.2482, 0.4076, 0.707], ["Si", 0.5359, 0.6414, 0.61], ["Si", 0.2344, 0.9706, 0.6019], ["O", 0.0602, 0.3293, 0.2736], ["O", 0.4168, 0.5677, 0.573], ["O", 0.4562, 0.8797, 0.6871], ["Si", 0.9402, 0.1592, 0.7686], ["O", 0.5042, 0.1167, 0.6672], ["O", 0.9829, 0.0962, 0.315], ["O", 0.8308, 0.7306, 0.2446], ["Al", 0.3853, 0.3278, 0.3536], ["O", 0.9685, 0.465, 0.8324], ["Al", 0.6499, 0.4794, 0.5989], ["O", 0.5263, 0.9831, 0.5973], ["O", 0.5207, 0.0583, 0.5065], ["Si", 0.5145, 0.2159, 0.3019], ["O", 0.7911, 0.4916, 0.6152], ["O", 0.8705, 0.2823, 0.899], ["Si", 0.6814, 0.8584, 0.5394], ["Si", 0.4279, 0.2498, 0.8379], ["O", 0.2293, 0.1372, 0.7328], ["O", 0.7923, 0.9974, 0.5554], ["O", 0.5317, 0.3301, 0.7965], ["O", 0.9703, 0.4747, 0.3191], ["Si", 0.5329, 0.452, 0.4948], ["O", 0.4312, 0.499, 0.4852], ["Si", 0.152, 0.3167, 0.5784], ["O", 0.8054, 0.0051, 0.3878], ["Si", 0.1207, 0.6075, 0.4276], ["Si", 0.5159, 0.6078, 0.3337], ["O", 0.6512, 0.7628, 0.5845], ["Si", 0.0552, 0.8078, 0.7799], ["O", 0.1033, 0.372, 0.8679], ["Al", 0.9124, 0.9776, 0.3571], ["O", 0.966, 0.2003, 0.4395], ["Si", 0.3065, 0.6763, 0.3415], ["O", 0.4663, 0.9619, 0.4158], ["O", 0.9851, 0.2623, 0.7251], ["O", 0.4037, 0.4617, 0.3282], ["O", 0.2111, 0.567, 0.3041], ["O", 0.2311, 0.9316, 0.3673], ["Al", 0.3905, 0.956, 0.3638], ["Si", 0.9815, 0.8297, 0.5701], ["Al", 0.3804, 0.2502, 0.5821], ["O", 0.5781, 0.2071, 0.4291], ["O", 0.9696, 0.9507, 0.5842], ["O", 0.6754, 0.5598, 0.758], ["O", 0.6188, 0.4562, 0.4498], ["Al", 0.7732, 0.6811, 0.3765], ["O", 0.7586, 0.7775, 0.7093], ["O", 0.9059, 0.7638, 0.5208], ["O", 0.1704, 0.1851, 0.255], ["Al", 0.845, 0.9421, 0.7029], ["H", 0.8949, 0.7204, 0.2609], ["H", 0.8166, 0.9681, 0.2426], ["H", 0.8956, 0.1701, 0.2175], ["H", 0.7082, 0.3588, 0.2801], ["H", 0.3843, 0.0588, 0.8612], ["H", 0.388, 0.4925, 0.8965], ["H", 0.7838, 0.2254, 0.8913], ["H", 0.5303, 0.3828, 0.8979]]}, "structure_after_r2scan": {"lattice_angstrom": [[12.271, 0.0, 0.0], [-6.135, 10.627, 0.0], [0.0, 0.0, 27.524]], "sites_fractional": [["Mo", 0.2332, 0.7692, 0.0651], ["Te", 0.8999, 0.4377, 0.9989], ["Te", 0.9001, 0.436, 0.1301], ["Mo", 0.3997, 0.102, 0.065], ["Te", 0.0663, 0.7683, 0.9995], ["Te", 0.0662, 0.7695, 0.1303], ["Mo", 0.2349, 0.2682, 0.0645], ["Te", 0.8994, 0.9345, 0.9989], ["Te", 0.8992, 0.9337, 0.1291], ["Mo", 0.398, 0.6018, 0.0649], ["Te", 0.0675, 0.27, 0.9991], ["Te", 0.0685, 0.2722, 0.1275], ["Mo", 0.5654, 0.9345, 0.065], ["Te", 0.2333, 0.6044, 0.9989], ["Te", 0.2325, 0.6027, 0.1304], ["Mo", 0.5674, 0.4358, 0.0653], ["Te", 0.2341, 0.1021, 0.9989], ["Te", 0.2331, 0.1017, 0.1302], ["Mo", 0.732, 0.7674, 0.0644], ["Te", 0.4013, 0.4361, 0.0005], ["Te", 0.3999, 0.4353, 0.1304], ["Mo", 0.8994, 0.1011, 0.0641], ["Te", 0.5647, 0.7677, 0.9993], ["Te", 0.5657, 0.7677, 0.1302], ["Mo", 0.7346, 0.2696, 0.0644], ["Te", 0.3994, 0.9355, 0.9996], ["Te", 0.3996, 0.9356, 0.1306], ["Mo", 0.899, 0.6023, 0.0651], ["Te", 0.5669, 0.2691, 0.9997], ["Te", 0.5677, 0.2688, 0.1302], ["Mo", 0.0671, 0.936, 0.0644], ["Te", 0.7329, 0.6014, 0.9993], ["Te", 0.7325, 0.602, 0.1304], ["Mo", 0.0669, 0.4389, 0.064], ["Te", 0.7317, 0.1003, 0.9997], ["Te", 0.7332, 0.1019, 0.1296], ["O", 0.1043, 0.7817, 0.7279], ["Si", 0.9866, 0.3177, 0.4087], ["O", 0.8487, 0.0069, 0.6477], ["O", 0.2562, 0.2797, 0.5872], ["O", 0.7318, 0.8834, 0.2586], ["O", 0.2686, 0.0674, 0.4441], ["Si", 0.3893, 0.7101, 0.688], ["O", 0.5469, 0.849, 0.5242], ["O", 0.3874, 0.2934, 0.4164], ["Si", 0.2199, 0.4747, 0.8541], ["Al", 0.0822, 0.2955, 0.6827], ["O", 0.012, 0.5713, 0.6539], ["Al", 0.2882, 0.2784, 0.7], ["O", 0.5682, 0.533, 0.6335], ["Al", 0.5508, 0.3114, 0.4118], ["O", 0.0831, 0.3537, 0.3641], ["Si", 0.4972, 0.233, 0.6617], ["O", 0.1242, 0.1796, 0.6681], ["Si", 0.744, 0.7672, 0.2782], ["O", 0.0032, 0.1688, 0.5761], ["O", 0.8435, 0.7475, 0.4273], ["O", 0.7061, 0.784, 0.4926], ["O", 0.1924, 0.5899, 0.843], ["O", 0.1433, 0.6731, 0.4757], ["O", 0.3165, 0.511, 0.8995], ["Si", 0.0731, 0.5744, 0.8113], ["Si", 0.1494, 0.0806, 0.7891], ["Al", 0.176, 0.8347, 0.3093], ["O", 0.4659, 0.6812, 0.6485], ["O", 0.3262, 0.8253, 0.5358], ["O", 0.635, 0.2507, 0.2722], ["Si", 0.9411, 0.3161, 0.8513], ["Al", 0.1881, 0.026, 0.389], ["Al", 0.1286, 0.5426, 0.6231], ["O", 0.8847, 0.1982, 0.8141], ["O", 0.3932, 0.1944, 0.2685], ["O", 0.6019, 0.4879, 0.5417], ["Si", 0.2327, 0.681, 0.5208], ["O", 0.0389, 0.0126, 0.3951], ["O", 0.8408, 0.242, 0.3889], ["O", 0.9229, 0.7181, 0.6166], ["O", 0.0939, 0.5569, 0.7544], ["O", 0.1877, 0.9622, 0.2756], ["O", 0.4076, 0.2744, 0.509], ["O", 0.1845, 0.3951, 0.5325], ["O", 0.6016, 0.6508, 0.2859], ["O", 0.3924, 0.6475, 0.7382], ["O", 0.8398, 0.5989, 0.6978], ["Si", 0.3041, 0.2046, 0.4636], ["Al", 0.1132, 0.6542, 0.707], ["Al", 0.3376, 0.491, 0.7514], ["O", 0.106, 0.3804, 0.6244], ["O", 0.0458, 0.1241, 0.7901], ["O", 0.4633, 0.0638, 0.3258], ["Si", 0.9539, 0.5821, 0.3394], ["O", 0.2799, 0.4438, 0.808], ["O", 0.1522, 0.6023, 0.5668], ["Si", 0.5514, 0.0607, 0.4507], ["O", 0.9834, 0.9457, 0.7102], ["O", 0.3071, 0.7953, 0.3251], ["O", 0.689, 0.0679, 0.451], ["Si", 0.4358, 0.9547, 0.6469], ["O", 0.1052, 0.9344, 0.7986], ["O", 0.5198, 0.2984, 0.3468], ["O", 0.3193, 0.0765, 0.5734], ["O", 0.3142, 0.6199, 0.4993], ["O", 0.236, 0.6431, 0.6704], ["Si", 0.1085, 0.0444, 0.6859], ["O", 0.1569, 0.9885, 0.6455], ["O", 0.2518, 0.1499, 0.3409], ["O", 0.6036, 0.6026, 0.3761], ["Si", 0.8851, 0.589, 0.6443], ["O", 0.4253, 0.3424, 0.8815], ["Si", 0.4752, 0.9217, 0.5417], ["O", 0.8178, 0.5684, 0.3483], ["O", 0.4361, 0.6724, 0.3412], ["O", 0.8889, 0.733, 0.775], ["Si", 0.0729, 0.4189, 0.313], ["O", 0.3616, 0.2267, 0.6588], ["Si", 0.8454, 0.8066, 0.4793], ["O", 0.9379, 0.9568, 0.4832], ["O", 0.819, 0.8045, 0.333], ["O", 0.5327, 0.2931, 0.6055], ["Si", 0.7816, 0.6641, 0.7334], ["O", 0.1155, 0.8563, 0.5646], ["O", 0.239, 0.626, 0.3958], ["O", 0.2684, 0.1697, 0.823], ["O", 0.4194, 0.3996, 0.7362], ["Si", 0.8957, 0.0228, 0.5927], ["O", 0.06, 0.6996, 0.818], ["O", 0.93, 0.1026, 0.2251], ["O", 0.4523, 0.1408, 0.8629], ["O", 0.5785, 0.3286, 0.7048], ["O", 0.0344, 0.4406, 0.4415], ["Si", 0.3307, 0.5088, 0.5224], ["Si", 0.0337, 0.1711, 0.2679], ["O", 0.1757, 0.2055, 0.4708], ["Si", 0.2427, 0.1109, 0.2806], ["O", 0.8155, 0.0067, 0.7508], ["O", 0.2891, 0.8885, 0.6313], ["Al", 0.03, 0.0876, 0.4513], ["Si", 0.5501, 0.399, 0.7499], ["O", 0.036, 0.6986, 0.3024], ["O", 0.0238, 0.6191, 0.3922], ["Si", 0.8019, 0.1058, 0.4147], ["O", 0.2339, 0.39, 0.7059], ["Si", 0.5229, 0.6239, 0.6102], ["Si", 0.2212, 0.953, 0.6018], ["O", 0.0552, 0.3144, 0.273], ["O", 0.4021, 0.5482, 0.574], ["O", 0.4414, 0.8616, 0.6877], ["Si", 0.9255, 0.1395, 0.7695], ["O", 0.4882, 0.0979, 0.6673], ["O", 0.9739, 0.0812, 0.3132], ["O", 0.828, 0.7315, 0.2435], ["Al", 0.3768, 0.3096, 0.3525], ["O", 0.9499, 0.4443, 0.8296], ["Al", 0.6357, 0.4611, 0.5993], ["O", 0.5131, 0.9642, 0.5979], ["O", 0.5114, 0.0416, 0.5073], ["Si", 0.5063, 0.1973, 0.3022], ["O", 0.7787, 0.4753, 0.6141], ["O", 0.8476, 0.2705, 0.8981], ["Si", 0.6688, 0.8397, 0.5389], ["Si", 0.4136, 0.2394, 0.841], ["O", 0.2143, 0.1187, 0.7326], ["O", 0.779, 0.9787, 0.5551], ["O", 0.5143, 0.3109, 0.7974], ["O", 0.9634, 0.4581, 0.3195], ["Si", 0.5195, 0.4327, 0.4949], ["O", 0.418, 0.4805, 0.4857], ["Si", 0.1377, 0.2984, 0.5783], ["O", 0.7966, 0.991, 0.3871], ["Si", 0.1125, 0.5918, 0.4269], ["Si", 0.5093, 0.5913, 0.3335], ["O", 0.6387, 0.7425, 0.5834], ["Si", 0.0397, 0.7887, 0.7788], ["O", 0.0829, 0.3531, 0.8675], ["Al", 0.9035, 0.9647, 0.3555], ["O", 0.956, 0.1837, 0.4395], ["Si", 0.2991, 0.6592, 0.3415], ["O", 0.4554, 0.9441, 0.417], ["O", 0.9715, 0.2431, 0.726], ["O", 0.3987, 0.4449, 0.3273], ["O", 0.2041, 0.5499, 0.3044], ["O", 0.2212, 0.9134, 0.3667], ["Al", 0.3806, 0.9377, 0.3644], ["Si", 0.9678, 0.8123, 0.5709], ["Al", 0.3664, 0.2315, 0.5827], ["O", 0.5679, 0.1904, 0.4304], ["O", 0.9574, 0.9344, 0.5843], ["O", 0.6595, 0.5409, 0.7579], ["O", 0.6068, 0.4374, 0.4506], ["Al", 0.7661, 0.6654, 0.3761], ["O", 0.7431, 0.7576, 0.7082], ["O", 0.8901, 0.7448, 0.5222], ["O", 0.1669, 0.173, 0.2558], ["Al", 0.8306, 0.9227, 0.7028], ["H", 0.8909, 0.7167, 0.2582], ["H", 0.8011, 0.9573, 0.2433], ["H", 0.9326, 0.153, 0.1976], ["H", 0.6539, 0.3148, 0.2481], ["H", 0.3938, 0.0749, 0.8839], ["H", 0.365, 0.4686, 0.8966], ["H", 0.7732, 0.1896, 0.8946], ["H", 0.4884, 0.3612, 0.9061]]}, "definitions": "The barrier for holes is the channel's valence edge less the insulator's, and that for electrons is the insulator's conduction edge less the channel's. By our own rule, the glass's valence edge passes over one filled level for every 20 anions, which in oxides usually puts it 0.2 to 0.7 eV under the highest, and with nitrogen can put it further. Its conduction edge passes over up to as many empty levels that are spread over fewer than ten atoms.", "run_times": ["r²SCAN and HSE06 on the channel in our DFT code, 2 runs (3 to 12 atoms): 17 to 235 s each on 16 vCPUs (AMD EPYC, Intel Xeon).", "melt, quench and vibrations of the glass with PET-MAD, 6 runs (114 atoms): 998 to 3,211 s each on 4 vCPUs (AMD EPYC, Intel Xeon).", "r²SCAN relaxation of the glass in our DFT code, 6 runs (114 atoms): 89 to 119 s each on 16 vCPUs (AMD EPYC).", "levels of the glass in our DFT code, once with HSE06 and twice with dielectric-dependent PBE0, 6 runs (114 atoms): 182 to 553 s each on 16 vCPUs (AMD EPYC).", "melt and quench of the film with PET-MAD, 16 runs (166 atoms): 1,006 to 2,527 s each on 4 vCPUs (AMD EPYC, Intel Xeon).", "relaxation of the sheet on the film with PET-MAD and D3, 16 runs (202 atoms): 273 to 831 s each on 4 vCPUs (AMD EPYC, Intel Xeon).", "r²SCAN+rVV10 relaxation of the stack in our DFT code, 16 runs (202 atoms): 99 to 163 s each on 16 vCPUs (AMD EPYC, Intel Xeon)."]}